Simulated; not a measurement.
{"property": "migration barrier of a dopant or an impurity", "host": "Si2N2O", "host_structure": "orthorhombic", "guest": "Zn", "defect": "interstitial Zn", "charge": 2, "unpaired_electrons": 0, "choice_of_charge": "A rough first look in r²SCAN tried the charges +2 and 0. This one was taken as the lowest of those over part of the gap. It needn't be the stable one at a given Fermi level.", "definition": "The highest point of the lowest path that was found on which the guest can travel without end in at least one direction, counted from the defect's lowest form (a form is a relaxed local minimum), at a fixed charge and spin. As for diffusion in equilibrium, the path needn't pass through that form, though a guest that starts there has to get out of it first. The guest may take a host atom's site while that atom stays beside it (within 3.3 Å for the lowest form, unless the path has a lower one, and about 4.7 Å on the way, or 0.3 Å more in the larger cell). It leaves out the energy to form the defect, and any trapping at others.", "method": "Plane-wave PAW DFT in our DFT code, on the host's r²SCAN lattice, with the supercell fixed and all atoms free. Forms were relaxed from many starts and joined by climbing-image elastic bands, in r²SCAN at 420 eV, in 80 sites with one mean-value k-point. The search then went on from its low forms and hops in 240 sites with the Γ point. In all it took 82 relaxations and 26 bands in r²SCAN. r²SCAN's barrier is from single points on the deciding structures, at 520 eV with one mean-value k-point. HSE06's adds to each of those the change from r²SCAN to HSE06 in the 80-site cell, where both relaxed the forms and the bands. HSE06 had no search of its own. The barrier has no spin polarisation. Single points at 420 eV, with the searches' k-points, then tested the lowest form and the highest saddle against r²SCAN's triplet and, if that lay under 2.5 eV above, against a start with opposite spins. Warnings about magnetism can come from those. A charged cell has a uniform background, and no correction, which would nearly cancel in a barrier. There is no zero-point, thermal, spin–orbit or added dispersion term.", "known_errors": "Against measured barriers of interstitials, r²SCAN missed 13 in covalent semiconductors, mostly silicon, by 0.11 eV on average (at worst 0.75 too low); 5 of H, Li and He in TiO₂, SnO₂ and In₂O₃ by 0.42 eV on average (at worst 1.15 too low); and 10 loosely measured ones, most in nitrides, by 0.43 eV on average (at worst 1.15 too low). HSE06 did about as well. None was of a halogen or in HfO₂, ZrO₂ or Al₂O₃, and a measured barrier can include trapping or be along a harder direction. The search can miss a lower form or path. A second one, with other random starts and twice the effort, moved 3 of 97 barriers by over 0.1 eV. VASP, on the same structures, came within 0.02 eV of 18 r²SCAN barriers of closed-shell defects in hosts with a gap, on average, and 0.11 at worst.", "migration_barrier_eV": {"r2SCAN": 0.64, "HSE06": 0.6}, "r2SCAN_barrier_is_for_travel": "along [0 0 1]", "directions": {"about": "These are r²SCAN's as relaxed, and those by extent count from form A. Directions and planes are in the conventional cell, and stand for their equivalents, which together may span more dimensions than one path does. All but the lowest had a lighter search, and so are upper bounds.", "r2SCAN_barriers_by_extent_of_travel_eV": {"along [0 0 1]": 0.64}}, "path": {"about": "Structures and energies here are r²SCAN's as relaxed, before the final single points, and energies count from form A. A letter stands for all of a form's copies by symmetry, and a hop may be taken either way. Up to five of the lowest forms are listed, with those on the path. Other atoms than those named may lie well off their sites.", "forms": {"A": {"r2SCAN_energy_eV": 0.0, "is": "Zn between the sites. Nearest to the guest are 2 O at 2.17 to 2.19 Å, 2 N at 2.17 Å and 1 O at 2.62 Å."}, "B": {"r2SCAN_energy_eV": 5.66, "is": "Zn 0.4 Å from a site of Si, with a displaced Si atom 2.7 Å from it. Nearest to the guest are 3 N at 1.81 to 1.99 Å."}}, "hops": [{"hop": 1, "between": ["A", "A"], "largest_moves": "Zn by 3.0 Å", "r2SCAN_energies_along_it_eV": [0.0, 0.2, 0.52, 0.64, 0.52, 0.24, 0.0], "is_the_highest": true}], "a_sequence_of_hops_that_repeats": [1], "at_the_highest_saddle": "Nearest to the guest are 2 O at 1.91 to 1.92 Å and 1 N at 2.37 Å."}, "r2SCAN_as_relaxed_by_sites_in_the_supercell_eV": {"80": 0.64, "240": 0.64, "80, for the larger cell's form and saddle": 0.64}, "structures": {"about": "The cells are the host's r²SCAN ones. The atoms are those within 4.5 Å of the guest, in Å from it, as r²SCAN relaxed them. The saddle needn't lie beside the lowest form.", "space_group": "Cmc2_1 (36)", "conventional_cell_ang": [[8.884, 0.0, 0.0], [0.0, 5.501, 0.0], [0.0, 0.0, 4.856]], "supercell_ang": [[8.884, 11.003, 0.0], [8.884, -11.003, 0.0], [8.884, 0.0, -14.568]], "lowest_form": ["Zn 0.00 0.00 0.00", "O 0.00 2.17 -0.07", "N 1.77 -1.10 -0.59", "N -1.77 -1.10 -0.59", "O 0.00 -0.68 2.08", "O 0.00 -0.65 -2.54", "Si -2.93 0.07 0.12", "Si 2.93 0.07 0.12", "Si -1.58 -1.04 -2.37", "Si 1.58 -1.04 -2.37", "N -2.52 1.55 -0.66", "N 2.52 1.55 -0.66", "O 0.00 -3.06 -0.14", "N -2.49 0.21 1.77", "N 2.49 0.21 1.77", "Si -1.57 -2.74 0.12", "Si 1.57 -2.74 0.12", "Si -1.59 -1.05 2.53", "Si 1.60 -1.05 2.53", "Si -1.59 2.78 0.12", "Si 1.59 2.78 0.12", "N -1.95 -2.56 1.78", "N 1.95 -2.56 1.78", "N -1.94 2.94 1.78", "N 1.94 2.94 1.78", "N -2.53 0.19 -3.08", "N 2.53 0.19 -3.08", "Si -2.89 1.71 -2.35", "Si 2.89 1.71 -2.35", "Si -2.88 1.72 2.55", "Si 2.89 1.72 2.55", "N 1.94 -2.55 -3.06", "N -1.94 -2.55 -3.06", "O -4.45 -0.34 -0.17", "O 4.45 -0.35 -0.18"], "highest_saddle": ["Zn 0.00 0.00 0.00", "O 0.08 1.46 1.22", "O 0.07 -1.61 -1.06", "N -2.23 0.46 0.66", "N 2.43 0.47 0.68", "Si -1.57 -2.13 -0.96", "Si -1.55 1.83 1.51", "Si 1.72 -2.12 -0.96", "Si 1.72 1.82 1.51", "N -1.87 -2.24 0.72", "Si -2.80 0.67 -0.98", "N -2.42 -0.85 -1.72", "N 2.02 -2.23 0.73", "N -1.80 1.88 -1.69", "Si 2.95 0.67 -0.98", "N 1.97 1.89 -1.69", "N 2.57 -0.85 -1.72", "Si -2.79 -1.01 1.49", "Si 2.95 -1.00 1.50", "N -1.89 3.29 0.72", "Si -1.50 3.44 -0.96", "O 0.08 1.40 -3.64", "O 0.08 3.76 -1.17", "Si 1.66 3.44 -0.96", "N 2.04 3.29 0.72", "O 0.08 -1.74 3.62", "N -2.41 -0.84 3.15", "Si -1.49 1.76 -3.40", "N -1.88 1.92 3.16", "N 2.57 -0.84 3.15", "Si 1.65 1.76 -3.40", "N 2.04 1.92 3.16", "O 0.08 -4.05 1.22", "Si -1.49 -3.77 1.49", "Si 1.65 -3.76 1.49", "N -1.82 -3.62 -1.72", "N 1.98 -3.61 -1.71"]}, "warnings_in_any_run_including_those_set_aside": {"cutoff_below_recommended": "The cutoff of 420 eV is below the recommended 500 eV.", "neb_end_point": "The last end point is at least 5.531 eV higher than another geometry on the same side of the energy maximum, so the barrier from this end point is underestimated.", "lost_moment": "An atom or the cell lost its initial magnetic moment."}, "run_times": ["a first look at one charge, with several r²SCAN relaxations side by side, in our DFT code (81 atoms): 133 s on 16 vCPUs (AMD EPYC).", "a stretch of the search, which is many r²SCAN relaxations and elastic bands, in our DFT code, 2 runs (81 to 241 atoms): 1,137 to 2,276 s each on 16 vCPUs (AMD EPYC).", "r²SCAN single point, in our DFT code, 2 runs (81 atoms): 12 to 14 s each on 16 vCPUs (AMD EPYC).", "r²SCAN single point, at the higher cutoff and on the finer mesh, in our DFT code, 2 runs (241 atoms): 46 to 50 s each on 16 vCPUs (AMD EPYC).", "relaxations in r²SCAN and then in HSE06, in our DFT code (81 atoms): 63 s on 16 vCPUs (AMD EPYC).", "elastic bands in r²SCAN and then in HSE06, with their ends' relaxations, in our DFT code (81 atoms): 203 s on 16 vCPUs (AMD EPYC).", "HSE06 single point, in our DFT code (81 atoms): 41 s on 16 vCPUs (AMD EPYC).", "r²SCAN single points that test a closed shell against spin-polarised states, in our DFT code, 3 runs (81 to 241 atoms): 36 to 72 s each on 16 vCPUs (AMD EPYC)."]}